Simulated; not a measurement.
{"formula": "Rb6Mn3Cl14", "space_group": "P3", "property": "effective masses", "method": {"name": "r²SCAN+U+rVV10 without spin–orbit coupling or phonons, as the bare bands' conductivity masses, averaged over each edge's carriers at 300 K", "program": "The DFT code and BoltzTraP2 26.3.1"}, "notes": ["A carrier's mass is the harmonic mean over directions.", "The distance to the next band is the least at one k-point, among the states within 0.1 eV of the edge.", "A density-of-states mass is that of one band with both spins which would hold as many carriers.", "The moments are held in their order, which a real crystal may have lost at 300 K. Another order, even of nearly the same energy, can halve or double a heavy mass.", "Values are capped at 50 mₑ. A heavier mass is only rough, and the interpolation's noise can make it far too light.", "These masses can depend strongly on the U, and with the same U two codes differed by a quarter in one of our tests. Real carriers in such a crystal may hop as small polarons, which are left out.", "The remaining notes are on the crystal's structure and ground state.", "In our tests on five chlorides and bromides, the gap in r²SCAN with a U was up to 1.5 eV too narrow.", "r²SCAN+U+rVV10 can choose the wrong magnetic order, or give one to a crystal that really has none."], "caution": "Some of these results are doubtful; see the notes after them.", "structure": {"cell": {"a": 11.435, "c": 6.433}, "sites": [["Rb", "3d", 0.0449, 0.4683, 0], ["Rb", "3d", 0.2866, 0.2032, 0.4974], ["Mn", "1a", 0, 0, 0.0658], ["Mn", "1b", "1/3", "2/3", 0.5714], ["Mn", "1c", "2/3", "1/3", 0.7396], ["Cl", "1a", 0, 0, 0.7009], ["Cl", "1b", "1/3", "2/3", 0.2058], ["Cl", "3d", 0.0636, 0.218, 0.1948], ["Cl", "3d", 0.1862, 0.7395, 0.6989], ["Cl", "3d", 0.4782, 0.2665, 0.9452], ["Cl", "3d", 0.5428, 0.1453, 0.5354]], "relaxed_in": "r²SCAN+U+rVV10 (U = 1.7 eV on Mn)", "starting_structure": "a calculated one from the Alexandria database"}, "values": {"electron_mass_mₑ": "over 50", "electron_masses_by_direction_mₑ": {"in the ab plane": "over 50", "along c": "over 50"}, "electron_density_of_states_mass_mₑ": 15, "effective_density_of_conduction_states_at_300_K_per_cm3": 1.5e+21, "conduction_bottom_at": "H", "distance_to_the_next_conduction_band_of_its_spin_eV": 0.0, "distance_to_the_conduction_bottom_of_the_other_spin_eV": 1.79, "hole_mass_mₑ": 11, "hole_masses_by_direction_mₑ": {"in the ab plane": 18, "along c": 6.5}, "hole_density_of_states_mass_mₑ": 4.1, "effective_density_of_valence_states_at_300_K_per_cm3": 2.1e+20, "valence_top_at": "Γ", "distance_to_the_next_valence_band_of_its_spin_eV": 0.0, "distance_to_the_valence_top_of_the_other_spin_eV": 0.96}, "ground_state": {"method": "r²SCAN+U+rVV10", "program": "dft", "energy_above_hull_meV_per_atom": 60, "magnetic_order": "ferromagnetic", "kind_of_order_is_decided_in_this_method": false}, "notes_on_the_results": {"notes": ["Electrons, whose edge lies at H: 500 mₑ in the ab plane and 120 along c, with a harmonic mean of 240. Their density-of-states mass, that of one band with both spins which would hold as many carriers as all their valleys do, is 15.1 mₑ. At the edge's own wavevector, the next band of its spin lies 0.01 eV higher. Among the states within 0.1 eV of the edge, that vertical distance falls to zero. The other spin's edge lies about 1.79 eV higher.", "HSE06 puts the conduction bottom at L, so the electrons' masses may differ from these.", "The gap of these bands, 0.37 eV, is well under HSE06's, 1.23, but HSE06 can overstate the gaps of such compounds, so either may be the nearer.", "The real crystal may be a metal, without these band edges.", "The remaining notes are on the crystal's structure and ground state.", "The magnetic order is undecided, since the lowest states are too close to rank with confidence.", "The gap depends on the order: in r²SCAN+U+rVV10 and on the same k-points, another state, with opposed spins and no net moment, has a gap that is 0.08 eV wider."], "on_the_method": {"known_error": "We have no test on magnets or on bands as narrow as its electrons' and holes', whose masses depend strongly on the functional and the U, and whose real carriers often hop as small polarons."}}, "run_times": {"this_property": ["r²SCAN+U+rVV10 single point with band energies, 5 runs (23 atoms, 72 k-points, spin-polarised): from 26 s (bands at 22 k-points) to 7.3 min (bands at 320 k-points) on 16 vCPUs, summing to 17 min.", "BoltzTraP2, band interpolation and Boltzmann transport (23 atoms, 8 bands, 75 irreducible k-points): 3 s on 4 vCPUs (Intel Xeon).", "Together these used 4.4 vCPU-hours."]}}